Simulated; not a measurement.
{"title": "HF turning NH₂ into NH₃, with H₂O as the proton's relay, on aminated monoclinic HfO₂(001), with 3.8 bridging NH₂ and 3.8 bridging OH per nm²", "sort": "an anion's removal by an acid", "process": "chemical etching, by neutral molecules or atoms in a vacuum, with no ions, light or solvent", "equation": "*Hf + *NH₂ + HF(g) + H₂O(g) → *Hf–F + H₂O(g) + NH₃(g)", "notation": "A star marks an atom that is bound to the rest of the solid, a dot a dangling bond, and (g) one molecule or atom in the gas.", "surface": "aminated monoclinic HfO₂(001), with 3.8 bridging NH₂ and 3.8 bridging OH per nm².", "molecules": ["HF, hydrogen fluoride", "H₂O, water"], "series": [{"series": "A molecule parts over two of the surface's atoms (the proton's relay: H₂O; the surface: aminated monoclinic HfO₂(001), with 3.8 bridging NH₂ and 3.8 bridging OH per nm²; the atoms to which its halves are drawn: Hf and NH₂)", "what_changes": "the etchant", "here": "HF"}, {"series": "A molecule parts over two of the surface's atoms (the etchant: HF; the surface: aminated monoclinic HfO₂(001), with 3.8 bridging NH₂ and 3.8 bridging OH per nm²; the atoms to which its halves are drawn: Hf and NH₂)", "what_changes": "the proton's relay", "here": "H₂O"}, {"series": "A molecule parts over two of the surface's atoms (the etchant: HF; the proton's relay: H₂O; the atoms to which its halves are drawn: a cation and NH₂)", "what_changes": "the surface and its site", "here": "aminated monoclinic HfO₂(001), with 3.8 bridging NH₂ and 3.8 bridging OH per nm²; Hf and NH₂"}], "method": {"slab": "The slab was cut from the bulk crystal, with 4 trilayers, of which the lowest is held. NH₃ was split on it, at places that were sought with the learned potential PET-MAD and ranked in r²SCAN+rVV10. Its back has the same ending, which is held too. For this record DFT relaxed all but the 40 held atoms of the slab's 128 (Hf₃₂N₈H₂₄O₆₄), in a periodic cell of 10.18 by 10.37 Å at 90° (1.06 nm²) that is 27.5 Å high.", "dft": "Plane-wave PAW DFT, with a cutoff of 570 eV (around which the plane waves fade out), the Γ point alone, Gaussian smearing of 0.01 eV and a dipole correction. Each gas is one molecule in a box, at the same cutoff. Structures were converged on r²SCAN+rVV10's own forces, to 0.03 eV/Å unless a doubt says otherwise, by our optimiser, in which a learned potential only chooses the next point. Each energy is then a single point with a search for lower electronic states, magnetic ones included. The values in HSE06-D3(BJ), rev-vdW-DF2, RPBE and ωB97M-V are such single points on r²SCAN+rVV10's structures, and not those methods' own minima or saddles. RPBE has no dispersion term, so can put a state that dispersion binds, as it does a large adsorbed molecule, far too high.", "search": "Paths were searched with the potential PET-MAD (PET-MAD-S 1.6, learned from r²SCAN without spin), with D3(BJ) added. From 3 choices of reacting atoms it relaxed 166 poses with the bonds half made, tried to climb from 17 of them to saddles, and drove the bonds from 16 other starts, and found 13 paths, repeats included. The choices were of these sorts: over two bonded atoms; over two atoms that aren't bonded. 3 of the lowest paths were then tried in DFT. The record gives one that runs downhill from the gas if there is one, and otherwise the lowest, preferring those without side reactions. Each saddle has a negative curvature in DFT, and was followed down on both sides. A lower path, or another reaction altogether, may exist. Any barrier between the gas and the path's start wasn't searched for in DFT. Beside those counts, a second search from 34 new starts, with another learned potential, offered DFT one further path. The path that is given came from it. The lowest product was also sought by a second search, from new starts. DFT also relaxed an adsorbed form that was built from a like step's. That gave the adsorbed complex.", "zero_point_terms": "They are harmonic, from the vibrations of 16 atoms at and around the reacting bonds, with all the others held.", "warnings": "The optimiser's points go through the program's interface for dynamics, which can warn of a trajectory's energy whenever the search jumps to an unrelated structure. A real change of electronic state at a given structure shows against its single point, and is then listed as a doubt."}, "known_errors": ["This sort of step hasn't been checked against measurements. Where 17 saddles from the same search were set against experiments, mostly for small molecules on silicon and metals, r²SCAN+rVV10's energy from the gas was off by 0.38 eV on average (70% of their mean size), and too low in 16.", "In a random 44 steps with a whole barrier, a harder search from another seed moved that by a mean 0.04 eV (3%), and lowered no highest saddle by over 0.05 eV, but in two it found only a barrier 0.3 or 0.5 eV (5 or 48%) higher. Of eight with a partial or stray path, it lowered one by 1.05 eV (75% of those barriers' mean). Of 11 with no barrier, it gave a saddle in one. ", "Energies are electronic ones, extrapolated to no smearing, with no zero-point, thermal or entropy terms and no spin–orbit coupling. They hold for this slab and coverage, and the slab's size wasn't varied for this case."], "reacting_bonds": {"mechanism_searched": "The molecule's F goes to Hf. Its H goes to NH₂, which leaves as NH₃. The proton goes by way of H₂O, which takes it and gives up one of its own.", "site_and_mechanism": "over two bonded atoms", "bonds_to_form": ["Hf101–F129", "O131–H130", "N117–H132"], "bonds_to_break": ["F129–H130", "O131–H132"], "bonds_free_to_break_or_stay": ["N117–Hf98", "N117–Hf101"]}, "outcome": "One saddle was found on the path. The step's largest rise is from the path's end to the products apart.", "values": [{"quantity": "barrier", "definition": "The energy of the saddle less that of the adsorbed complex. The path itself starts 0.15 eV above the latter, and no barrier between those two was calculated.", "eV": {"r²SCAN+rVV10": 0.17, "HSE06-D3(BJ)": 0.26, "rev-vdW-DF2": 0.16, "RPBE": 0.13, "ωB97M-V": 0.34}, "agreement": "The slab's 4 methods with dispersion span 0.18 eV, or 106% of r²SCAN+rVV10's value.", "zero_point_term_to_add_eV": {"r²SCAN+rVV10": -0.09}}, {"quantity": "saddle's energy from the gas", "definition": "The energy of the saddle less that of the reactants apart. It's negative where the saddle lies below the gas's level.", "eV": {"r²SCAN+rVV10": -1.15, "HSE06-D3(BJ)": -0.91, "rev-vdW-DF2": -0.94, "RPBE": -0.16, "ωB97M-V": -0.9}, "agreement": "The slab's 4 methods with dispersion agree on the sign, and span 0.25 eV, or 22% of r²SCAN+rVV10's value. RPBE, without dispersion, has the same sign as r²SCAN+rVV10.", "zero_point_term_to_add_eV": {"r²SCAN+rVV10": 0.1}}, {"quantity": "reverse barrier", "definition": "The energy of the saddle less that of the path's end.", "eV": {"r²SCAN+rVV10": 1.02, "HSE06-D3(BJ)": 1.06, "rev-vdW-DF2": 1.01, "RPBE": 1.21, "ωB97M-V": 1.17}, "agreement": "The slab's 4 methods with dispersion span 0.16 eV, or 16% of r²SCAN+rVV10's value.", "zero_point_term_to_add_eV": {"r²SCAN+rVV10": -0.13}}, {"quantity": "largest rise", "definition": "Each method's own largest rise from one state to a later one, between the reactants and the products, among the states that it calculated. In r²SCAN+rVV10 it's from the path's end to the products apart. In r²SCAN+rVV10 its surface after the step lies 0.80 eV above the lowest product found, so a better way to the gas may need up to that much less.", "eV": {"r²SCAN+rVV10": 1.87, "HSE06-D3(BJ)": 1.76, "rev-vdW-DF2": 1.62, "RPBE": 0.57, "ωB97M-V": 1.85}, "agreement": "The slab's 4 methods with dispersion span 0.25 eV, or 13% of r²SCAN+rVV10's value.", "zero_point_term_to_add_eV": {"r²SCAN+rVV10": -0.23}}, {"quantity": "adsorption energy", "definition": "The energy of the adsorbed complex less that of the reactants apart. It's negative where the gas binds, before it reacts. Only places near the reacting sites were searched.", "eV": {"r²SCAN+rVV10": -1.32, "HSE06-D3(BJ)": -1.17, "rev-vdW-DF2": -1.1, "RPBE": -0.29, "ωB97M-V": -1.24}, "agreement": "The slab's 4 methods with dispersion agree on the sign, and span 0.22 eV, or 17% of r²SCAN+rVV10's value. RPBE, without dispersion, has the same sign as r²SCAN+rVV10.", "zero_point_term_to_add_eV": {"r²SCAN+rVV10": 0.19}}, {"quantity": "reaction energy", "definition": "The energy of the products apart less that of the reactants apart. It's negative where the step releases energy. The surface after was relaxed from this path's end, and may not be in its lowest form.", "eV": {"r²SCAN+rVV10": -0.3, "HSE06-D3(BJ)": -0.21, "rev-vdW-DF2": -0.32, "RPBE": -0.8, "ωB97M-V": -0.22}, "agreement": "The slab's 4 methods with dispersion agree on the sign, and span 0.11 eV, or 37% of r²SCAN+rVV10's value. RPBE, without dispersion, has the same sign as r²SCAN+rVV10.", "zero_point_term_to_add_eV": {"r²SCAN+rVV10": 0.0}}, {"quantity": "reaction energy to the lowest product found", "definition": "The same equation's energy, to the lowest product of a separate search over sites and conformers, which a learned potential proposed and DFT relaxed. No path to that product was calculated. This case's series take this value. Its route or site: over two bonded atoms. In it Hf98 is bonded to O115, O93, O106, F129, O83, O89 and O87; Hf101 is bonded to O114, O95, O89, F129, O107 and O88; F129 is bonded to Hf101 and Hf98.", "eV": {"r²SCAN+rVV10": -1.1, "HSE06-D3(BJ)": -0.94, "rev-vdW-DF2": -1.03, "RPBE": -1.26, "ωB97M-V": -1.06}, "agreement": "The slab's 4 methods with dispersion agree on the sign, and span 0.16 eV, or 15% of r²SCAN+rVV10's value. RPBE, without dispersion, has the same sign as r²SCAN+rVV10."}, {"quantity": "reaction energy before anything leaves", "definition": "The energy of the path's end less that of the reactants apart.", "eV": {"r²SCAN+rVV10": -2.17, "HSE06-D3(BJ)": -1.97, "rev-vdW-DF2": -1.95, "RPBE": -1.37, "ωB97M-V": -2.07}, "agreement": "The slab's 4 methods with dispersion agree on the sign, and span 0.22 eV, or 10% of r²SCAN+rVV10's value. RPBE, without dispersion, has the same sign as r²SCAN+rVV10.", "zero_point_term_to_add_eV": {"r²SCAN+rVV10": 0.23}}, {"quantity": "desorption energy of what leaves", "definition": "The energy of the products apart less that of the path's end. It includes the surface's relaxation afterwards, and no barrier to it was searched for. In r²SCAN+rVV10 its surface after the step lies 0.80 eV above the lowest product found, so a better way to the gas may need up to that much less.", "eV": {"r²SCAN+rVV10": 1.87, "HSE06-D3(BJ)": 1.76, "rev-vdW-DF2": 1.62, "RPBE": 0.57, "ωB97M-V": 1.85}, "agreement": "The slab's 4 methods with dispersion agree on the sign, and span 0.25 eV, or 13% of r²SCAN+rVV10's value. RPBE, without dispersion, has the same sign as r²SCAN+rVV10.", "zero_point_term_to_add_eV": {"r²SCAN+rVV10": -0.23}}], "rate_constants": {"about": "log₁₀ of rates in s⁻¹ over one saddle at one site, by harmonic transition-state theory. Each takes its method's energies, and r²SCAN+rVV10's quantum vibrations of the atoms that the zero-point terms cover, with those under 50 cm⁻¹ raised to that. The spread is that of the methods with dispersion. It isn't the whole error, since tunnelling, other paths, anharmonic motion and the other atoms' entropy are left out. None is given where a barrier is too low for the theory, or from a molecule that the method binds by under 3kT. They haven't been checked against measurements, and aren't rates of growth or etching.", "tables": [{"of": "From the adsorbed complex over the saddle. The molecule can desorb instead, so this doesn't rank gases by how readily they react. The products lie above this saddle, so the whole step can be far slower.", "rates": [{"celsius": 25, "log10_per_second": {"r²SCAN+rVV10": 10.8, "HSE06-D3(BJ)": 9.4, "rev-vdW-DF2": 11.0, "RPBE": 11.7, "ωB97M-V": 8.0}, "spread_in_decades": 3.0}, {"celsius": 250, "log10_per_second": {"r²SCAN+rVV10": 11.4, "HSE06-D3(BJ)": 10.6, "rev-vdW-DF2": 11.5, "RPBE": null, "ωB97M-V": 9.8}, "spread_in_decades": 1.7}, {"celsius": 600, "log10_per_second": {"r²SCAN+rVV10": 11.6, "HSE06-D3(BJ)": 11.1, "rev-vdW-DF2": 11.7, "RPBE": null, "ωB97M-V": 10.7}, "spread_in_decades": 1.0}]}, {"of": "Backwards from the path's end over the saddle. The molecule can desorb instead, so this doesn't rank gases by how readily they react.", "rates": [{"celsius": 25, "log10_per_second": {"r²SCAN+rVV10": -3.0, "HSE06-D3(BJ)": -3.6, "rev-vdW-DF2": -2.8, "RPBE": -6.2, "ωB97M-V": -5.6}, "spread_in_decades": 2.8}, {"celsius": 250, "log10_per_second": {"r²SCAN+rVV10": 3.3, "HSE06-D3(BJ)": 3.0, "rev-vdW-DF2": 3.4, "RPBE": 1.5, "ωB97M-V": 1.8}, "spread_in_decades": 1.6}, {"celsius": 600, "log10_per_second": {"r²SCAN+rVV10": 6.6, "HSE06-D3(BJ)": 6.4, "rev-vdW-DF2": 6.7, "RPBE": 5.5, "ωB97M-V": 5.7}, "spread_in_decades": 1.0}]}]}, "notes": ["In the potential, 3 of the 13 paths that were found reached the product with no saddle."], "states": {"about": "All of these are r²SCAN+rVV10's, unless a key names another method. An atom's number is its place in the cell, and a bonded neighbour is any atom within about 1.3 times the sum of the covalent radii, which at a saddle can be a mere contact. Energies count from the surface before the step, with any arriving gas far away. An imaginary wavenumber is from DFT's curvature along a direction that the optimiser's model gave, so its size is a lower limit. Stiff vibrations are the harmonic ones above 1300 cm⁻¹, of the atoms around the reacting bonds alone. A slab's gap and edges are those of the whole thin slab at its k-points, surface states and underside included, so they aren't the material's own. Where a molecule has no bound empty level, its LUMO is a state of its box. The dipole is the whole cell's, and is positive where its positive end is on top.", "in_order": [{"state": "the surface before the step", "is": "a minimum", "lengths_Å": {"N117–Hf98": 2.3, "N117–Hf101": 2.2}, "stiff_vibrations_per_cm": [1563, 3121, 3499, 3581], "bonded_neighbours_Å": {"Hf98": "O115 2.02, O93 2.05, O106 2.17, O89 2.20, O83 2.22, O87 2.27, N117 2.30", "Hf101": "O114 1.98, O89 2.05, O95 2.06, O107 2.14, O88 2.20, N117 2.20", "N117": "H121 1.01, H126 1.01, Hf101 2.20, Hf98 2.30"}, "bader_charges_e": {"Hf98": 2.7, "Hf101": 2.66, "N117": -1.33}, "gap_eV": {"r²SCAN+rVV10": 4.27, "HSE06-D3(BJ)": 5.37}, "band_edges_from_the_vacuum_eV": {"r²SCAN+rVV10": {"highest_filled": -6.02, "lowest_empty": -1.75}, "HSE06-D3(BJ)": {"highest_filled": -6.7, "lowest_empty": -1.33}}, "dipole_e_Å": -0.01}, {"state": "the first arriving gas", "is": "a molecule of HF", "lengths_Å": {"F129–H130": 0.92}, "stiff_vibrations_per_cm": [4095], "bonded_neighbours_Å": {"F129": "H130 0.92", "H130": "F129 0.92"}, "bader_charges_e": {"F129": -0.72, "H130": 0.72}, "homo_lumo_gap_eV": {"r²SCAN+rVV10": 9.73, "HSE06-D3(BJ)": 10.74}}, {"state": "the second arriving gas", "is": "a molecule of H₂O", "lengths_Å": {"O131–H132": 0.96}, "stiff_vibrations_per_cm": [1643, 3811, 3912], "bonded_neighbours_Å": {"O131": "H132 0.96, H133 0.96", "H132": "O131 0.96"}, "bader_charges_e": {"O131": -1.14, "H132": 0.57}, "homo_lumo_gap_eV": {"r²SCAN+rVV10": 7.22, "HSE06-D3(BJ)": 7.97}}, {"state": "the adsorbed complex", "is": "a minimum off the path, the lowest that was found with the gas whole, which may lie at another site", "energy_eV": -1.32, "lengths_Å": {"O131–H130": 1.69, "F129–H130": 0.95, "O131–H132": 0.96, "O131–Hf101": 2.51, "H133–O116": 1.71}, "stiff_vibrations_per_cm": [1563, 1623, 2955, 3204, 3491, 3528, 3568, 3823], "bonded_neighbours_Å": {"Hf101": "O114 1.99, O95 2.08, O89 2.09, O107 2.15, O88 2.22, O131 2.51, N117 2.20", "O116": "Hf102 2.03, Hf99 2.06", "F129": "H130 0.95", "H130": "F129 0.95", "O131": "H132 0.96, H133 1.01, Hf101 2.51", "H132": "O131 0.96", "H133": "O131 1.01"}, "bader_charges_e": {"Hf101": 2.68, "O116": -1.32, "F129": -0.78, "H130": 0.73, "O131": -1.24, "H132": 0.6, "H133": 0.64, "sum over the atoms from the gas": -0.04}, "gap_eV": {"r²SCAN+rVV10": 4.25, "HSE06-D3(BJ)": 5.35}, "dipole_e_Å": -0.06, "other_bonds_since_the_reactants": "Hf101–O131 formed"}, {"state": "the path's start", "is": "a minimum", "energy_eV": -1.17, "lengths_Å": {"Hf101–F129": 2.35, "O131–H130": 1.37, "N117–H132": 1.82, "F129–H130": 1.03, "O131–H132": 1.0, "N117–Hf98": 2.41, "N117–Hf101": 2.26}}, {"state": "the saddle", "is": "a saddle", "energy_eV": -1.15, "lengths_Å": {"Hf101–F129": 2.25, "O131–H130": 1.21, "N117–H132": 1.55, "F129–H130": 1.13, "O131–H132": 1.07, "N117–Hf98": 2.51, "N117–Hf101": 2.29}, "angles_deg": {"H130–F129–Hf101": 110, "N117–Hf101–F129": 84, "F129–H130–O131": 163, "H132–O131–H130": 90, "O131–H132–N117": 171, "Hf98–N117–H132": 166, "Hf101–N117–H132": 95}, "imaginary_wavenumber_per_cm": 307, "bonded_neighbours_Å": {"Hf98": "O115 2.04, O93 2.04, O106 2.14, O89 2.17, O83 2.18, O87 2.26, N117 2.51", "Hf101": "O114 1.99, O95 2.05, O89 2.11, O107 2.17, O88 2.26, F129 2.25, N117 2.29", "N117": "H126 1.02, H121 1.02, Hf101 2.29, Hf98 2.51", "F129": "H130 1.13, Hf101 2.25", "H130": "F129 1.13, O131 1.21", "O131": "H133 0.96, H132 1.07, H130 1.21", "H132": "O131 1.07"}, "bader_charges_e": {"Hf98": 2.7, "Hf101": 2.71, "N117": -1.37, "F129": -0.78, "H130": 0.69, "O131": -1.19, "H132": 0.6}, "gap_eV": {"r²SCAN+rVV10": 4.26, "HSE06-D3(BJ)": 5.36}, "dipole_e_Å": 0.01}, {"state": "the path's end", "is": "a minimum", "energy_eV": -2.17, "lengths_Å": {"Hf101–F129": 2.05, "O131–H130": 0.98, "N117–H132": 1.02, "F129–H130": 1.68, "O131–H132": 2.08, "N117–Hf98": 3.19, "N117–Hf101": 2.41}, "bonded_neighbours_Å": {"Hf98": "O93 1.99, O115 2.02, O106 2.11, O83 2.13, O89 2.14, O87 2.21", "Hf101": "O114 2.00, O95 2.03, O107 2.16, O89 2.17, O88 2.32, F129 2.05, N117 2.41", "N117": "H126 1.02, H132 1.02, H121 1.02, Hf101 2.41", "F129": "Hf101 2.05", "H130": "O131 0.98", "O131": "H133 0.96, H130 0.98", "H132": "N117 1.02"}, "bader_charges_e": {"Hf98": 2.7, "Hf101": 2.73, "N117": -1.21, "F129": -0.79, "H130": 0.64, "O131": -1.21, "H132": 0.44}, "gap_eV": {"r²SCAN+rVV10": 4.2, "HSE06-D3(BJ)": 5.29}, "dipole_e_Å": 0.08}, {"state": "the surface after the step", "is": "a minimum", "lengths_Å": {"Hf101–F129": 1.98}, "stiff_vibrations_per_cm": [3723], "bonded_neighbours_Å": {"Hf98": "O93 1.99, O115 1.99, O106 2.10, O89 2.13, O83 2.15, O87 2.22", "Hf101": "O95 1.97, O114 1.98, O89 2.15, O107 2.16, O88 2.31, F129 1.98", "F129": "Hf101 1.98"}, "bader_charges_e": {"Hf98": 2.69, "Hf101": 2.69, "F129": -0.76}, "gap_eV": {"r²SCAN+rVV10": 4.25, "HSE06-D3(BJ)": 5.34}, "band_edges_from_the_vacuum_eV": {"r²SCAN+rVV10": {"highest_filled": -6.55, "lowest_empty": -2.3}, "HSE06-D3(BJ)": {"highest_filled": -7.24, "lowest_empty": -1.9}}, "dipole_e_Å": -0.33}, {"state": "the first leaving gas", "is": "a molecule of H₂O", "lengths_Å": {"O131–H130": 0.96}, "stiff_vibrations_per_cm": [1642, 3809, 3913], "bonded_neighbours_Å": {"H130": "O131 0.96", "O131": "H133 0.96, H130 0.96"}, "bader_charges_e": {"H130": 0.57, "O131": -1.14}, "homo_lumo_gap_eV": {"r²SCAN+rVV10": 7.22, "HSE06-D3(BJ)": 7.97}}, {"state": "the second leaving gas", "is": "a molecule of NH₃", "lengths_Å": {"N117–H132": 1.01}, "stiff_vibrations_per_cm": [1669, 1669, 3475, 3591, 3592], "bonded_neighbours_Å": {"N117": "H121 1.01, H126 1.01, H132 1.01", "H132": "N117 1.01"}, "bader_charges_e": {"N117": -1.05, "H132": 0.35}, "homo_lumo_gap_eV": {"r²SCAN+rVV10": 6.23, "HSE06-D3(BJ)": 6.76}}]}, "structures": {"about": "Positions in Å of the reacting groups and the atoms that hold them, with the vacuum along +z. The minima and saddles are r²SCAN+rVV10's. The slab is periodic in its plane, so two bonded atoms may be printed a cell apart.", "the path's start": "O83 6.00 8.64 14.03; O87 7.79 6.46 14.62; O88 7.81 11.66 14.63; O89 8.29 9.15 14.97; O93 4.97 6.99 15.74; O95 10.06 12.17 15.70; Hf98 6.76 7.95 15.97; Hf101 8.85 10.63 16.34; O106 5.61 9.63 16.67; O107 10.71 9.58 16.69; O114 7.27 11.56 17.12; O115 7.43 6.44 17.15; N117 8.07 9.00 17.69; H121 8.44 8.08 17.91; H126 7.36 9.21 18.39; F129 9.74 11.57 18.30; H130 9.93 10.82 18.98; O131 9.95 9.64 19.67; H132 9.29 9.26 19.02; H133 10.77 9.17 19.49", "the saddle": "O83 6.00 8.64 14.03; O87 7.79 6.46 14.62; O88 7.81 11.66 14.64; O89 8.28 9.15 15.00; O93 4.98 6.99 15.73; O95 10.06 12.16 15.68; Hf98 6.75 7.96 15.96; Hf101 8.85 10.65 16.36; O106 5.62 9.62 16.68; O107 10.71 9.57 16.70; O114 7.25 11.55 17.12; O115 7.44 6.46 17.15; N117 8.10 9.02 17.79; H121 8.35 8.04 17.93; H126 7.30 9.21 18.39; F129 9.72 11.56 18.23; H130 9.86 10.76 19.02; O131 9.79 9.73 19.64; H132 9.11 9.34 18.91; H133 10.61 9.24 19.51", "the path's end": "O83 5.99 8.62 13.97; O87 7.78 6.45 14.62; O88 7.82 11.68 14.65; O89 8.26 9.15 15.10; O93 4.95 6.95 15.68; O95 10.08 12.17 15.65; Hf98 6.69 7.92 15.86; Hf101 8.93 10.71 16.45; O106 5.70 9.57 16.72; O107 10.75 9.56 16.63; O114 7.24 11.55 17.13; O115 7.52 6.64 17.18; N117 8.42 9.17 18.23; H121 8.18 8.18 18.14; H126 7.71 9.62 18.80; F129 9.73 11.53 18.15; H130 10.71 10.65 19.20; O131 11.06 9.86 19.66; H132 9.29 9.21 18.76; H133 11.19 10.13 20.57"}, "run_times": ["search for the step's paths with the learned potential PET-MAD and D3(BJ) (133 atoms): 4,053 s on 16 vCPUs (AMD EPYC).", "starts for a second search with the learned potential PET-MAD and D3(BJ) (133 atoms): 398 s on 8 vCPUs (AMD EPYC).", "searches for saddles and their ends with a learned potential, and not DFT (133 atoms): 46 s on one shared H100.", "single points on a second search's paths with the learned potential PET-MAD and D3(BJ) (133 atoms): 85 s on 4 vCPUs (AMD EPYC).", "r²SCAN+rVV10 relaxation, with the learned potential PET-MAD choosing the steps, 9 runs (126 to 133 atoms): 49 to 223 s each on 16 vCPUs (AMD EPYC, AMD EPYC 9755, Intel Xeon, Intel Xeon 6975P-C).", "r²SCAN+rVV10 single point, with a search for lower electronic states, 12 runs (126 to 133 atoms): 123 to 237 s each on 16 vCPUs (AMD EPYC, AMD EPYC 9755, Intel Xeon, Intel Xeon 6975P-C).", "r²SCAN+rVV10 relaxation of a molecule in the DFT code, with the learned potential PET-MAD choosing the steps, 5 runs (2 to 4 atoms): 11 to 34 s each on 8 vCPUs (AMD EPYC, Intel Xeon).", "r²SCAN+rVV10 single point of a molecule in the DFT code, with a search for lower electronic states, 5 runs (2 to 4 atoms): 12 to 34 s each on 8 vCPUs (AMD EPYC, Intel Xeon).", "r²SCAN+rVV10 search for saddles and their ends in the DFT code, with the learned potential PET-MAD choosing the steps (133 atoms): 1,079 s on 16 vCPUs (Intel Xeon).", "search for the lowest product with the learned potential PET-MAD and D3(BJ), 2 runs (130 to 133 atoms): 288 to 481 s each on 16 vCPUs (AMD EPYC).", "first guesses at the step's saddles with the learned potential PET-MAD and D3(BJ) (130 atoms): 271 s on 16 vCPUs (Intel Xeon).", "relaxations with a learned potential, and not DFT (126 atoms): 26 s on one shared H100.", "checks of the proposed structures with the learned potential PET-MAD and D3(BJ) (130 atoms): 36 s on 8 vCPUs (AMD EPYC).", "relaxations with the learned potential PET-MAD and D3(BJ) (126 atoms): 56 s on 8 vCPUs (AMD EPYC).", "rev-vdW-DF2 single point, with a search for lower electronic states, 2 runs (126 to 128 atoms): 45 to 69 s each on 16 vCPUs (AMD EPYC).", "RPBE single point, with a search for lower electronic states, 2 runs (126 to 128 atoms): 39 to 108 s each on 16 vCPUs (AMD EPYC).", "HSE06-D3(BJ) single point, with a search for lower electronic states, 2 runs (126 to 128 atoms): 18 to 20 s each on one H200.", "ωB97M-V single point, with a search for lower electronic states, 2 runs (126 to 128 atoms): 42 s each on one H200.", "rev-vdW-DF2 single point of a molecule in the DFT code, with a search for lower electronic states, 4 runs (2 to 4 atoms): 9 to 21 s each on 8 vCPUs (AMD EPYC).", "RPBE single point of a molecule in the DFT code, with a search for lower electronic states, 4 runs (2 to 4 atoms): 6 to 10 s each on 8 vCPUs (AMD EPYC, Intel Xeon).", "HSE06-D3(BJ) single point of a molecule in the DFT code, with a search for lower electronic states, 4 runs (2 to 4 atoms): 10 to 52 s each on 8 vCPUs (AMD EPYC, Intel Xeon).", "ωB97M-V single point of a molecule in the DFT code, with a search for lower electronic states, 4 runs (2 to 4 atoms): 29 to 43 s each on 8 vCPUs (AMD EPYC).", "rev-vdW-DF2 single points on 4 structures in the DFT code, with a search for lower electronic states (133 atoms): 372 s on 16 vCPUs (AMD EPYC 9755).", "RPBE single points on 4 structures in the DFT code, with a search for lower electronic states (133 atoms): 318 s on 16 vCPUs (AMD EPYC 9755).", "HSE06-D3(BJ) single points on 4 structures in the DFT code, with a search for lower electronic states (133 atoms): 90 s on one H100.", "ωB97M-V single points on 4 structures in the DFT code, with a search for lower electronic states (133 atoms): 178 s on one H100.", "r²SCAN+rVV10 force constants by finite differences in the DFT code, 5 runs (126 to 133 atoms): 542 to 2,069 s each on 16 vCPUs (AMD EPYC, AMD EPYC 9755).", "r²SCAN+rVV10 force constants by finite differences in the DFT code, 4 runs (2 to 4 atoms): 25 to 136 s each on 8 vCPUs (AMD EPYC, Intel Xeon)."]}